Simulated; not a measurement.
{"formula": "Li4Ce3YSe8", "space_group": "R-3m", "property": "effective masses", "method": {"name": "r²SCAN without spin–orbit coupling or phonons, as the bare bands' conductivity masses, averaged over each edge's carriers at 300 K", "program": "The DFT code and BoltzTraP2 26.3.1", "known_error": "We have no test on magnets or on bands as narrow as its holes', whose masses depend strongly on the functional, and whose real carriers often hop as small polarons."}, "notes": ["A carrier's mass is the harmonic mean over directions.", "The distance to the next band is the least at one k-point, among the states within 0.1 eV of the edge.", "A density-of-states mass is that of one band with both spins which would hold as many carriers.", "Spin–orbit coupling splits a degenerate valence top, and can make the holes' density-of-states mass lighter.", "The moments are held in their order, which a real crystal may have lost at 300 K. Another order, even of nearly the same energy, can halve or double a heavy mass.", "Values are capped at 50 mₑ. A heavier mass is only rough, and the interpolation's noise can make it far too light.", "The calculated cell is nearly 4 copies of a smaller one. That folds the bands, so the next band can be the same one, brought from another wavevector.", "The remaining notes are on the crystal's structure and ground state.", "r²SCAN leaves the 4f electron of trivalent Ce at the Fermi level, which can make an insulator a metal. A partly filled 4f shell has several states in r²SCAN, and a calculation can end in one that is up to 0.1 eV per atom above the lowest.", "Beside the open 4f shell of trivalent Ce, Eu or Yb, the gap in r²SCAN usually opens at the 4f levels, and was 4 to 8 times too narrow in our tests on five oxides.", "r²SCAN can choose the wrong magnetic order, or give one to a crystal that really has none."], "caution": "Some of these results are doubtful; see the notes after them.", "values": {"electron_mass_mₑ": 0.88, "electron_masses_by_direction_mₑ": {"in the ab plane": 0.91, "along c": 0.83}, "electron_density_of_states_mass_mₑ": 0.5, "effective_density_of_conduction_states_at_300_K_per_cm3": 9e+18, "distance_to_the_next_conduction_band_of_its_spin_eV": 0.04, "distance_to_the_conduction_bottom_of_the_other_spin_eV": 0.15, "hole_mass_mₑ": "over 50", "hole_masses_by_direction_mₑ": {"in the ab plane": "over 50", "along c": "over 50"}, "hole_density_of_states_mass_mₑ": 24, "effective_density_of_valence_states_at_300_K_per_cm3": 2.9e+21, "distance_to_the_next_valence_band_of_its_spin_eV": 0.0, "distance_to_the_valence_top_of_the_other_spin_eV": 1.36}, "structure": {"cell": {"a": 8.409, "c": 19.528}, "sites": [["Li", "3a", 0, 0, 0], ["Li", "9e", 0.5, 0, 0], ["Ce", "9d", 0.5, 0, 0.5], ["Y", "3b", 0, 0, 0.5], ["Se", "6c", 0, 0, 0.2531], ["Se", "18h", 0.1623, 0.8377, 0.5851]], "relaxed_in": "r²SCAN", "starting_structure": "a calculated one from the Alexandria database"}, "ground_state": {"method": "r²SCAN", "program": "dft", "energy_above_hull_meV_per_atom": 7, "magnetic_order": "ferromagnetic", "kind_of_order_is_decided_in_this_method": false}, "notes_on_the_results": {"notes": ["Holes: 98 mₑ in the ab plane and 450 along c, with a harmonic mean of 130. Their density-of-states mass, that of one band with both spins which would hold as many carriers as all their valleys do, is 24.0 mₑ. Two bands of one spin meet at the edge, to within 5 meV. The other spin's edge lies about 1.36 eV lower.", "The gap of these bands, 0.70 eV, is well under HSE06's, 2.37, so their edges may be other states than the real ones, or have other shapes.", "The conduction band may be cerium's 4f, which r²SCAN misplaces.", "The remaining notes are on the crystal's structure and ground state.", "The magnetic order is undecided, since the lowest states are too close to rank with confidence.", "The gap depends on the order: in r²SCAN and on the same k-points, another state, with opposed spins and no net moment, has a gap that is 0.07 eV wider."]}, "run_times": {"this_property": ["r²SCAN single point with band energies, 5 runs (16 atoms, 98 k-points, spin-polarised): from 65 s (bands at 19 k-points) to 4.6 min (bands at 320 k-points) on 16 vCPUs (Intel Xeon), summing to 12 min.", "BoltzTraP2, band interpolation and Boltzmann transport (16 atoms, 15 bands, 101 irreducible k-points): 9 s on 4 vCPUs (Intel Xeon).", "Together these used 3.2 vCPU-hours."]}}